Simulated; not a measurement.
{"capacitor": "A film of polar (Pca2₁) HfO₂ (001), 8 cation planes thick, at the polar bulk's lattice, between Ti-ended TiN(111) electrodes, with 1/2 O added for each outermost cation at the top face", "model": "It's a periodic stack at 0 K, which starts as one domain with abrupt, coherent interfaces, though the search may move their outermost anions. One slab of the electrode joins the film's top to the next image's bottom, which shorts the capacitor. The cell's area is 78.5 Å², each plane has 6 of the film's cations, and the electrodes are strained onto it. Unless a change is named, the film starts stoichiometric, with each face ending in half of a plane of O, one for each outermost cation. Polarisation is counted from the cubic fluorite's, with every O kept between its two planes of cations.", "method": "Plane-wave PAW DFT in VASP 6.6.1 at 520 eV, with 2 irreducible k-points, Gaussian smearing of 0.15 eV and no spin. For each face the learned potential PET-MAD proposed structures, from a basin-hopping search of the registry and the outermost atoms' places, at one orientation of the electrode. Where it found several low ones, they were ranked by three DFT steps each, in a film of 6 cation planes whose middle was held as in the bulk. The whole stack's atoms and its third cell vector were then relaxed in r²SCAN+rVV10, with PET-MAD proposing the steps. Every other method is a single point on that structure. A barrier is the distance from the Fermi level to the film's band edge, extrapolated to its outermost cations along the straight line of the electrostatic potential at its middle's atoms, whose slope is the field. In a polar (001) fluorite that line is fitted with a tail from each face, which falls to 31% a plane, so its field is the one that the middle would have without the faces' distortions. r²SCAN+rVV10's edges are those of a crystal that repeats the film's middle, on a Γ-centred mesh and without spin–orbit coupling. Each other method's edges are those, moved by its difference from r²SCAN+rVV10 in the bulk. r²SCAN+rVV10, PBEsol, LDA and RPBE, whose gaps are too small, are each self-consistent in the whole stack, as is TASK, whose gap is wider. The values with HSE06's edges keep r²SCAN+rVV10's potential and Fermi level in the stack. The polarisation is the Berry phase of the crystal that repeats the middle, and the displacement field adds the electrons' response to the film's field, by PBEsol's optical permittivity. A layer's offset is null where it lacks a fifth or more of the bulk's anions. A contact is a pair within 1.2 times the sum of its covalent radii, and isn't a bond where anions lie between two metals.", "known_errors": "These ideal interfaces miss our marks against measured ones, which are rough, oxidised and full of defects. Our 52 barriers with HSE06's edges are a mean of 0.6 eV (28%) off, counting three that we couldn't calculate as wholly wrong, and their changes between electrodes 0.47 eV (94%), with 71% of signs right. In GaN the Fermi level always came out too near the valence band, by up to 1.2 eV. In our own tests, HSE06 in the whole stack differed from its edges alone by a mean of 0.15 eV, and by up to 0.7 (25%). An electrode twice as thick moved two stacks' barriers by up to 0.07 eV (3%), and Quantum ESPRESSO matched VASP's PBEsol barriers to a mean of 0.01 eV (under 1%). The barriers' changes on switching also miss our mark. Eight are a mean of 0.7 eV (130%) from measured ones, which is worse than guessing no change. SrRuO₃'s screening length on BaTiO₃ is 2.1 and 3.4 times two measured ones. An electrode twice as thick moved two stacks' changes by 0.05 eV (14 and 10%). The four built-in voltages that we checked against measurements were a mean of 1.3 V (about 190%) off, and two had the wrong sign. These energies have no measured values to be checked against. Faces of nearly the same energy can have very different barriers, and the search can miss a lower one. Between HfO₂, Hf₀.₅Zr₀.₅O₂ and ZrO₂ on one electrode, beyond the usual shift between those films, 30% of the barriers differed by over 0.25 eV (14% of their mean), and the worst by 2.5 eV, which can reverse the change on switching. So such a difference may come from the face that was found, and not from the film or electrode.", "numerical_checks": {"polarised_upwards": "The relaxation took 11 DFT points, and left a largest force of 0.033 eV/Å. With the faces' tails fitted, r²SCAN+rVV10's voltage across the film, as the top's barrier less the bottom's, is -0.21 V, where a plain line gives -0.34. A single point with spin ended with moments of up to 0.28 µB, on Ti, and an energy 0.048 eV a cell lower. A finer k-mesh moves PBEsol's barriers by up to 0.025 eV (0.6% of its gap), and the voltage across the film from -0.115 to -0.152 V (by 33%). Spin moves r²SCAN+rVV10's barriers by up to 0.036 eV (0.7% of its gap), and the voltage across the film from -0.214 to -0.180 V (by 16%).", "polarised_downwards": "The relaxation took 7 DFT points, and left a largest force of 0.018 eV/Å. With the faces' tails fitted, r²SCAN+rVV10's voltage across the film, as the top's barrier less the bottom's, is -0.35 V, where a plain line gives -0.19. A single point with spin, repeated with a tighter tolerance as it hadn't settled, ended with no moment over 0.05 µB. A finer k-mesh moves PBEsol's barriers by up to 0.027 eV (0.6% of its gap), and the voltage across the film from -0.324 to -0.307 V (by 5%)."}, "the_film's_bulk": {"lattice": "stress-free", "atoms_in_its_cell": 12, "that_cell's_r²SCAN+rVV10_edges_A": [5.221, 5.012, 5.035], "angles_deg": [90.0, 90.0, 90.0], "gaps_eV": {"r²SCAN+rVV10": 4.95, "PBEsol": 4.36, "LDA": 4.28, "RPBE": 4.54, "TASK": 5.82, "HSE06": 6.12}, "the_polar_phase's_r²SCAN+rVV10_polarisation_across_the_film_uC_per_cm2": 54.8, "its_PBEsol_optical_permittivity": 5.0}, "the_electrodes": {"crystal": "rock-salt TiN", "face": "Ti-ended TiN(111)", "r²SCAN+rVV10_bulk_a_b_c_A": [4.222, 4.222, 4.222], "principal_strains_to_fit_the_film_percent": [1.0, 0.7], "atomic_planes": 7, "atoms_in_its_first_plane": {"Ti": 10}}, "on_switching": {"about": "Each polarity has its own lowest interfaces, so these include any change in their bonding or registry, which a real electrode may not follow. The effective screening length is ε₀ times the barrier's change over the displacement field's, and is negative where that bonding outweighs the imperfect screening.", "the_bottom_electrode": {"electron_barrier_with_the_polarisation_pointing_away_less_towards_it_eV": {"r²SCAN+rVV10": -0.24, "PBEsol": -0.26, "LDA": -0.25, "RPBE": -0.24, "TASK": -0.25, "the_methods_agree_in_sign": "yes", "PBEsol_on_a_finer_k-mesh": -0.24, "r²SCAN+rVV10_with_spin": -0.28}, "r²SCAN+rVV10_effective_screening_length_A": -0.02}, "the_top_electrode": {"electron_barrier_with_the_polarisation_pointing_away_less_towards_it_eV": {"r²SCAN+rVV10": 0.11, "PBEsol": 0.05, "LDA": 0.05, "RPBE": 0.08, "TASK": 0.2, "the_methods_agree_in_sign": "too close to tell", "PBEsol_on_a_finer_k-mesh": 0.09, "r²SCAN+rVV10_with_spin": 0.11}, "r²SCAN+rVV10_effective_screening_length_A": 0.009}, "built-in_voltage_as_the_top's_electron_barrier_less_the_bottom's_interpolated_to_no_displacement_field_V": {"r²SCAN+rVV10": -0.28, "PBEsol": -0.21, "LDA": -0.21, "RPBE": -0.24, "TASK": -0.33, "the_methods_agree_in_sign": "yes"}, "mean_of_the_two_electron_barriers_upwards_less_downwards_eV": {"r²SCAN+rVV10": -0.18, "PBEsol": -0.15, "LDA": -0.15, "RPBE": -0.16, "TASK": -0.23, "the_methods_agree_in_sign": "yes"}, "energy_polarised_upwards_less_downwards_J_per_m2": {"r²SCAN+rVV10": 0.06, "PBEsol": 0.0, "LDA": -0.06, "RPBE": 0.11, "the_methods_agree_in_sign": "no", "PBEsol_on_a_finer_k-mesh": 0.0, "r²SCAN+rVV10_with_spin": 0.05}, "r²SCAN+rVV10_voltage_on_the_top_electrode_that_would_make_both_equally_stable_to_first_order_V": -0.06}, "what_the_change_does": {"about": "These are against the same capacitor with no change. The changed face was searched afresh, so they include any change in its reconstruction or registry, which can outweigh a small change's own effect. The O comes from O₂ at 0 K, with no zero-point energy or correction of the molecule's binding.", "without_the_change": "It stays polar, with 101% of the bulk's polarisation across its middle.", "polarised_upwards": {"outcome": "It stays polar, with 95% of the bulk's polarisation across its middle.", "shift_of_the_top's_electron_barrier_eV": {"r²SCAN+rVV10": -0.39, "PBEsol": -0.32, "LDA": -0.3, "RPBE": -0.35, "TASK": -0.5, "the_methods_agree_in_sign": "yes"}, "energy_of_the_change_eV_for_each_atom_added": {"r²SCAN+rVV10": -5.71, "PBEsol": -5.42, "LDA": -6.03, "RPBE": -4.67, "the_methods_agree_in_sign": "yes", "PBEsol_on_a_finer_k-mesh": -5.41, "r²SCAN+rVV10_with_spin": -5.71}}, "polarised_downwards": {"outcome": "It stays polar, with 104% of the bulk's polarisation across its middle.", "shift_of_the_top's_electron_barrier_eV": {"r²SCAN+rVV10": -0.16, "PBEsol": -0.14, "LDA": -0.11, "RPBE": -0.14, "TASK": -0.18, "the_methods_agree_in_sign": "yes"}, "energy_of_the_change_eV_for_each_atom_added": {"r²SCAN+rVV10": -5.82, "PBEsol": -5.42, "LDA": -5.93, "RPBE": -4.86, "the_methods_agree_in_sign": "yes", "PBEsol_on_a_finer_k-mesh": -5.41, "r²SCAN+rVV10_with_spin": -5.8}}}, "polarised_upwards": {"outcome": "It stays polar, with 95% of the bulk's polarisation across its middle.", "between_the_outermost_cation_planes_A": 17.43, "barriers_at_the_bottom_and_top_eV": {"HSE06's edges on r²SCAN+rVV10's line-up": {"for_electrons": [1.51, 1.29], "for_holes": [4.62, 4.83]}, "r²SCAN+rVV10": {"for_electrons": [1.08, 0.87], "for_holes": [3.87, 4.09]}, "PBEsol": {"for_electrons": [0.9, 0.78], "for_holes": [3.48, 3.59]}, "LDA": {"for_electrons": [0.86, 0.74], "for_holes": [3.43, 3.55]}, "RPBE": {"for_electrons": [1.01, 0.84], "for_holes": [3.54, 3.71]}, "TASK": {"for_electrons": [1.45, 1.14], "for_holes": [4.38, 4.69]}, "PBEsol_on_a_finer_k-mesh": {"for_electrons": [0.92, 0.77], "for_holes": [3.45, 3.6]}, "r²SCAN+rVV10_with_spin": {"for_electrons": [1.05, 0.87], "for_holes": [3.91, 4.09]}}, "upward_field_in_the_film_MV_per_cm": {"r²SCAN+rVV10": -1.2, "PBEsol": -0.7, "LDA": -0.7, "RPBE": -1.0, "TASK": -1.8}, "r²SCAN+rVV10_in_the_middle": {"upward_polarisation_of_its_structure_at_no_field_uC_per_cm2": 52.3, "upward_displacement_field_uC_per_cm2": 51.7, "strain_across_the_film_percent": 0.0}, "r²SCAN+rVV10_cation_planes_from_the_bottom": {"height_A": [0.0, 2.49, 5.01, 7.53, 10.04, 12.56, 15.07, 17.43], "cations'_offset_above_their_layer's_anions_A": [null, 0.26, 0.27, 0.28, 0.28, 0.28, 0.27, 0.02], "that_offset_in_the_bulk_A": [0.29, 0.29, 0.29, 0.29, 0.29, 0.29, 0.29, 0.29], "states_at_the_Fermi_level_per_eV_and_cation": [0.21, 0.0099, 0.0012, 0.00014, 0.00024, 0.0037, 0.038, 0.2], "cations'_mean_Bader_charge_e": [2.17, 2.65, 2.65, 2.66, 2.66, 2.65, 2.58, 2.11]}, "r²SCAN+rVV10_interfaces": {"bottom": {"outermost_cations_to_the_electrode's_first_plane_A": 2.77, "that_plane's_buckling_A": 0.14, "outermost_non-metals'_heights_beyond_those_cations_A": {"O": [1.36, 1.39, 1.47, 1.48, 1.65, 1.65]}, "contacts_from_the_film_to_the_electrode": [{"pair": "O–Ti", "per_nm2": 22.9, "shortest_and_mean_A": [2.07, 2.16]}, {"pair": "Hf–Ti", "per_nm2": 28.0, "shortest_and_mean_A": [2.91, 3.45]}], "Bader_charge_of_the_electrode's_nearer_half_e_per_nm2": 6.31, "outermost_non-metals'_mean_Bader_charges_e": {"O": -1.4}, "search": "PET-MAD relaxed 192 structures, and DFT tried 4. In J/m² over the chosen one they had 0.00, 0.01, 0.04, 0.10 in r²SCAN+rVV10, roughly, and 0.00, 0.03, 0.03, 0.12 on PET-MAD."}, "top": {"outermost_cations_to_the_electrode's_first_plane_A": 2.71, "that_plane's_buckling_A": 0.15, "outermost_non-metals'_heights_beyond_those_cations_A": {"O": [1.27, 1.29, 1.33, 1.33, 1.38, 1.41, 1.44, 1.51, 1.53]}, "contacts_from_the_film_to_the_electrode": [{"pair": "O–Ti", "per_nm2": 34.4, "shortest_and_mean_A": [2.06, 2.19]}, {"pair": "Hf–Ti", "per_nm2": 25.5, "shortest_and_mean_A": [2.86, 3.37]}], "the_film_is_reconstructed_here": "Its atoms under the outermost cations lie up to 0.7 Å from the bulk's sites.", "Bader_charge_of_the_electrode's_nearer_half_e_per_nm2": 8.67, "outermost_non-metals'_mean_Bader_charges_e": {"O": -1.4}, "search": "PET-MAD relaxed 192 structures, and DFT tried 4. In J/m² over the chosen one they had 0.00, 0.06, 0.08, 0.01 in r²SCAN+rVV10, roughly, and 0.00, 0.12, 0.13, 0.13 on PET-MAD."}}, "r²SCAN+rVV10_structure": {"formula": "O99Hf48Ti40N30", "cell_A": [[5.221, 0.0, 0.0], [0.0, 15.035, 0.0], [-1.33, 3.462, 30.011]], "only_these_atoms_are_printed": "those from 0.7 Å inside the outermost cations' planes to 3.7 Å outside", "atoms_x_y_z_A": "Ti 0.82 5.71 -2.85; Ti 3.46 7.22 -2.84; Ti 3.40 4.19 -2.82; Ti 3.45 13.18 -2.77; Ti 0.84 14.76 -2.76; Ti 0.67 2.69 -2.75; Ti 0.75 8.71 -2.73; Ti 3.34 1.16 -2.72; Ti 0.81 11.71 -2.72; Ti 3.43 10.22 -2.71; O 1.74 7.13 -1.65; O 4.35 5.68 -1.65; O 1.63 1.30 -1.48; O 4.09 2.77 -1.47; O 1.49 4.18 -1.39; O 4.11 8.64 -1.36; Hf 2.49 2.70 -0.06; Hf 5.16 10.14 -0.03; Hf 2.57 12.71 -0.03; Hf 5.19 0.16 -0.02; Hf 2.61 7.79 0.05; Hf 0.01 5.13 0.08; Hf 2.58 5.18 17.36; Hf 2.34 10.46 17.37; Hf 0.30 2.25 17.39; Hf 3.02 0.27 17.39; Hf 0.13 7.69 17.48; Hf 0.29 13.36 17.60; O 1.22 6.20 18.70; O 1.34 11.95 18.73; O 3.87 1.69 18.76; O 1.18 9.10 18.76; O 3.82 13.69 18.82; O 3.75 10.65 18.84; O 3.88 7.60 18.87; O 3.73 4.71 18.95; O 1.16 3.25 18.96; Ti 2.11 13.67 20.07; Ti 4.76 0.15 20.08; Ti 2.12 1.69 20.09; Ti 2.12 7.63 20.14; Ti 4.64 12.13 20.15; Ti 4.62 3.16 20.15; Ti 4.66 9.19 20.15; Ti 4.65 6.13 20.19; Ti 2.07 10.66 20.22; Ti 2.03 4.62 20.23"}}, "polarised_downwards": {"outcome": "It stays polar, with 104% of the bulk's polarisation across its middle.", "between_the_outermost_cation_planes_A": 17.54, "barriers_at_the_bottom_and_top_eV": {"HSE06's edges on r²SCAN+rVV10's line-up": {"for_electrons": [1.75, 1.4], "for_holes": [4.41, 4.75]}, "r²SCAN+rVV10": {"for_electrons": [1.33, 0.98], "for_holes": [3.66, 4.01]}, "PBEsol": {"for_electrons": [1.15, 0.83], "for_holes": [3.25, 3.58]}, "LDA": {"for_electrons": [1.1, 0.79], "for_holes": [3.21, 3.53]}, "RPBE": {"for_electrons": [1.25, 0.93], "for_holes": [3.33, 3.66]}, "TASK": {"for_electrons": [1.7, 1.34], "for_holes": [4.16, 4.52]}, "PBEsol_on_a_finer_k-mesh": {"for_electrons": [1.16, 0.85], "for_holes": [3.24, 3.55]}}, "upward_field_in_the_film_MV_per_cm": {"r²SCAN+rVV10": -2.0, "PBEsol": -1.8, "LDA": -1.8, "RPBE": -1.9, "TASK": -2.0}, "r²SCAN+rVV10_in_the_middle": {"upward_polarisation_of_its_structure_at_no_field_uC_per_cm2": -56.8, "upward_displacement_field_uC_per_cm2": -57.7, "strain_across_the_film_percent": -0.2}, "r²SCAN+rVV10_cation_planes_from_the_bottom": {"height_A": [0.0, 2.45, 4.98, 7.48, 10.0, 12.51, 15.03, 17.54], "cations'_offset_above_their_layer's_anions_A": [null, -0.3, -0.3, -0.3, -0.3, -0.29, -0.28, -0.33], "that_offset_in_the_bulk_A": [-0.29, -0.29, -0.29, -0.29, -0.29, -0.29, -0.29, -0.29], "states_at_the_Fermi_level_per_eV_and_cation": [0.27, 0.018, 0.0014, 0.00011, 5.3e-05, 0.00041, 0.0048, 0.074], "cations'_mean_Bader_charge_e": [1.88, 2.64, 2.65, 2.65, 2.65, 2.65, 2.65, 2.51]}, "r²SCAN+rVV10_interfaces": {"bottom": {"outermost_cations_to_the_electrode's_first_plane_A": 2.59, "that_plane's_buckling_A": 0.26, "outermost_non-metals'_heights_beyond_those_cations_A": {"O": [0.41, 0.58, 0.59, 0.91, 1.1, 1.38]}, "contacts_from_the_film_to_the_electrode": [{"pair": "O–Ti", "per_nm2": 12.7, "shortest_and_mean_A": [1.97, 2.12]}, {"pair": "Hf–Ti", "per_nm2": 28.0, "shortest_and_mean_A": [2.84, 3.29]}], "Bader_charge_of_the_electrode's_nearer_half_e_per_nm2": 4.06, "outermost_non-metals'_mean_Bader_charges_e": {"O": -1.34}, "search": "PET-MAD relaxed 192 structures, and DFT tried 4. In J/m² over the chosen one they had 0.10, 0.14, 0.13, 0.00 in r²SCAN+rVV10, roughly, and -0.28, -0.27, -0.26, 0.00 on PET-MAD."}, "top": {"outermost_cations_to_the_electrode's_first_plane_A": 2.84, "that_plane's_buckling_A": 0.14, "outermost_non-metals'_heights_beyond_those_cations_A": {"O": [1.39, 1.41, 1.51, 1.51, 1.55, 1.56, 1.64, 1.65, 1.66]}, "contacts_from_the_film_to_the_electrode": [{"pair": "O–Ti", "per_nm2": 34.4, "shortest_and_mean_A": [2.07, 2.17]}, {"pair": "Hf–Ti", "per_nm2": 24.2, "shortest_and_mean_A": [3.01, 3.44]}], "Bader_charge_of_the_electrode's_nearer_half_e_per_nm2": 9.07, "outermost_non-metals'_mean_Bader_charges_e": {"O": -1.4}, "search": "PET-MAD relaxed 192 structures, and DFT tried 3. In J/m² over the chosen one they had 0.00, 0.17, 0.19 in r²SCAN+rVV10, roughly, and 0.00, 0.25, 0.25 on PET-MAD."}}, "r²SCAN+rVV10_structure": {"formula": "O99Hf48Ti40N30", "cell_A": [[5.221, 0.0, 0.0], [0.0, 15.035, 0.0], [-1.808, 2.226, 30.091]], "only_these_atoms_are_printed": "those from 0.7 Å inside the outermost cations' planes to 3.7 Å outside", "atoms_x_y_z_A": "N 0.39 4.85 -3.70; N 3.01 12.42 -3.69; N 0.41 10.87 -3.68; Ti 1.27 6.37 -2.66; Ti 3.83 7.84 -2.65; Ti 1.22 0.37 -2.65; Ti 3.83 10.90 -2.62; Ti 3.88 4.87 -2.61; Ti 3.82 1.87 -2.59; Ti 1.27 12.38 -2.59; Ti 3.90 13.94 -2.56; Ti 1.28 3.35 -2.54; Ti 1.20 9.33 -2.40; O 2.30 11.03 -1.38; O 1.09 13.94 -1.10; O 3.72 3.74 -0.91; O 1.13 3.76 -0.59; O 3.67 13.64 -0.58; O 1.01 9.07 -0.41; Hf 5.17 7.40 -0.16; Hf 2.53 0.19 -0.13; Hf 2.43 5.21 -0.13; Hf 5.04 2.41 -0.04; Hf 2.76 9.81 0.22; Hf 0.09 12.78 0.24; Hf 0.04 0.04 17.49; Hf 2.69 12.46 17.49; Hf 2.68 7.53 17.51; Hf 0.11 5.00 17.51; Hf 0.21 10.04 17.61; Hf 2.76 2.44 17.61; O 1.28 11.54 18.93; O 3.87 1.03 18.94; O 1.21 8.60 19.04; O 1.24 2.52 19.05; O 3.94 10.13 19.08; O 1.22 5.69 19.10; O 3.67 13.07 19.18; O 3.75 7.13 19.18; O 1.06 14.61 19.20; Ti 4.72 2.59 20.29; Ti 2.06 4.06 20.34; Ti 2.10 10.11 20.36; Ti 4.69 11.62 20.38; Ti 2.02 1.07 20.38; Ti 4.69 5.64 20.38; Ti 4.71 8.58 20.39; Ti 2.00 7.08 20.42; Ti 1.99 13.09 20.43; Ti 4.59 14.61 20.43"}}, "run_times": ["r²SCAN+rVV10 relaxation of the film's bulk crystal in VASP (12 atoms): 678 s on 32 vCPUs (AMD EPYC).", "r²SCAN+rVV10, PBEsol, LDA, RPBE, TASK band edges of the film's bulk crystal in VASP (12 atoms): 100 s on 32 vCPUs (AMD EPYC).", "HSE06 band edges of the film's bulk crystal in VASP (12 atoms): 1,671 s on 32 vCPUs (AMD EPYC).", "r²SCAN+rVV10 Berry phases and PBEsol optical permittivity of the film's bulk crystal in VASP (12 atoms): 1,045 s on 32 vCPUs (AMD EPYC).", "r²SCAN+rVV10 relaxation of an electrode's bulk crystal in VASP (8 atoms): 752 s on 16 vCPUs (AMD EPYC).", "r²SCAN+rVV10 relaxation and single points of a molecule in VASP (2 atoms): 313 s on 16 vCPUs (AMD EPYC).", "search for an interface's structure with the learned potential PET-MAD, 4 runs (142 to 145 atoms): 451 to 839 s each on 32 vCPUs (AMD EPYC, Intel Xeon).", "first relaxation of a capacitor with the learned potential PET-MAD, 17 runs (178 to 217 atoms): 17 to 29 s each on 8 vCPUs (AMD EPYC).", "r²SCAN+rVV10 relaxation of a capacitor in VASP, with steps from PET-MAD, 19 runs (178 to 217 atoms): 2,510 to 13,438 s each on 32 vCPUs (AMD EPYC, Intel Xeon).", "r²SCAN+rVV10 single point of a capacitor in VASP, with Bader charges by critic2, 3 runs (214 to 217 atoms): 2,320 to 5,623 s each on 32 vCPUs (AMD EPYC).", "PBEsol, LDA, RPBE single points of a capacitor in VASP, 3 runs (214 to 217 atoms): 3,538 to 8,331 s each on 32 vCPUs (AMD EPYC, Intel Xeon).", "PBEsol single point of a capacitor in VASP, 3 runs (214 to 217 atoms): 2,608 to 4,914 s each on 32 vCPUs (AMD EPYC, Intel Xeon).", "r²SCAN+rVV10 single point of a capacitor with spin in VASP, 3 runs (214 to 217 atoms): 5,092 to 7,418 s each on 32 vCPUs (AMD EPYC, Intel Xeon).", "TASK single point of a capacitor in VASP, 3 runs (214 to 217 atoms): 1,894 to 5,051 s each on 32 vCPUs (AMD EPYC, Intel Xeon).", "r²SCAN+rVV10 band edges and Berry phase of a crystal that repeats the film's middle in VASP, 3 runs (12 atoms): 77 to 92 s each on 32 vCPUs (AMD EPYC, Intel Xeon).", "tighter r²SCAN+rVV10 single point of a capacitor with spin in VASP (217 atoms): 9,681 s on 32 vCPUs (Intel Xeon)."]}